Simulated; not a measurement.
{"formula": "KCuF3", "space_group": "I4/mcm", "property": "relaxed structure and ground state", "method": {"name": "BLYP", "program": "dft", "in_general": "The crystal is relaxed with density functional theory in a plane-wave PAW code, using BLYP, a GGA functional, with spin. DFT starts from a learned potential's guess (PET-MAD or PET-OMat) where that lies near the starting structure, and from the starting structure too where the guess goes far. A few collinear magnetic orders are tried wherever a moment survives, and the relaxation keeps the starting symmetry unless such an order lowers it. All this is at 0 K, for perfectly ordered crystals, without zero-point energy, spin–orbit coupling, a Hubbard U or long-range dispersion forces."}, "values": {"volume_Å3_per_atom": 14.76, "density_g_per_cm3": 3.59, "formation_energy_eV_per_atom": -2.208, "band_gap_eV": 0.57, "least_direct_gap_eV": 0.57, "magnetic_order": "antiferromagnetic", "net_spin_moment_μB_per_formula_unit": 0.0, "largest_atomic_spin_moment_μB": 0.6}, "structure": {"cell": {"a": 6.087, "c": 7.968}, "sites": [["K", "4a", 0, 0, 0.25], ["Cu", "4d", 0, 0.5, 0], ["F", "4b", 0, 0.5, 0.25], ["F", "8h", 0.222, 0.722, 0]], "relaxed_in": "BLYP", "starting_structure": "a measured one from the Crystallography Open Database", "before_relaxation": {"space_group": "I4/mcm", "cell": {"a": 5.86, "c": 7.853}, "sites": [["K", "4a", 0, 0, 0.25], ["Cu", "4d", 0, 0.5, 0], ["F", "4b", 0, 0.5, 0.25], ["F", "8h", 0.223, 0.723, 0]]}}, "measured": ["Measured at an unlisted temperature: a = 5.860 Å and c = 7.853 Å (Physics and Chemistry of Minerals 23, 141, 1996; COD 9006349). The relaxed volume is 9.5% larger. In the measured cell, the relaxed fractional coordinates put every atom within 0.01 Å of its measured place."], "notes_on_the_results": {"notes": ["Relaxed KCuF₃: space group I4/mcm, 10 atoms in the primitive cell, 14.76 Å³ per atom, 3.59 g/cm³", "Neighbours: K has 12 F (8 at 2.94 and 4 at 3.04 Å) [KF₁₂ cuboctahedron]. Cu has 6 F (2 at 1.91, 2 at 1.99 and 2 at 2.39 Å) [CuF₆ octahedron, uneven bonds]. F1 has 2 Cu at 1.99 Å (180° apart) and 4 K at 3.04 Å. F2 has 2 Cu at 1.91 and 2.39 Å (180° apart) and 4 K at 2.94 Å. The shortest K–Cu distance is 3.64 Å, K–K 3.98 Å and Cu–Cu 3.98 Å.", "Formation energy: −2.208 eV per atom, from bcc K (space group Im-3m), fcc Cu (space group Fm-3m) and F₂ molecules.", "Magnetism: antiferromagnetic, with no net moment. Spins are opposed in all of the Cu–Cu pairs at 3.98 Å and in none at 4.30 Å. The spins form alternating (001) layers, 4.0 Å apart. The pairs that F bridges at over 140° are Cu–F–Cu at 3.98 Å (180°), all opposed; and Cu–F–Cu at 4.30 Å (180°), all parallel. The moments within atomic spheres, whose radii are about 0.4 of each atom's shortest bond and so grow with it, are Cu ±0.60, F2 ±0.06 μB.", "This is the lowest state found from eight collinear starts. On the structure relaxed from parallel spins, rougher runs with fewer k-points give the states these energies in meV per Cu, by the share of Cu–Cu pairs that are opposed: this order (all at 4.10 Å and none at 4.16 Å), −37; all at 4.10 Å and half at 4.16 Å (0.5 μB on Cu), −15.3; half at 4.10 Å and half at 4.16 Å, −14.9; none at 4.10 Å and half at 4.16 Å, −10.9; parallel, 0; all at 4.10 Å and all at 4.16 Å (0.4 μB on Cu), +6.0. With each relaxed and with the full k-points, this state lies 82 meV per Cu below parallel spins. The list leaves out further states, from −3.9 up. In the list, the states at −15.3, −14.9, −10.9, 0 and +6.0 are metals.", "This order ends lower than in the list, after a relaxation that strains the crystal by up to 3.3% and shifts atoms by up to 0.13 Å.", "Band gap (BLYP): 0.57 eV, direct. That is in the zone of the magnetic cell, which is twice as large as the crystal's primitive cell and folds its bands."]}, "run_times": {"this_calculation": ["BLYP single point, 11 runs: from 5 s (10 atoms, 5×5×5 k-mesh, light settings) to 20 s (20 atoms, 64 k-points, spin-polarised, light settings) on 4 vCPUs, summing to 1.9 min.", "BLYP relaxation, 3 runs (spin-polarised): from 4 s (10 atoms, 600 k-points, 2 steps) to 18 s (10 atoms, 7×7×7 k-mesh, 8 steps) on 16 vCPUs, summing to 33 s.", "BLYP single point with band energies, 2 runs (20 atoms, 150 k-points, spin-polarised): 8 s (bands at 22 k-points) and 97 s (bands at 67 k-points) on 16 vCPUs (AMD EPYC).", "Together these used 44 vCPU-minutes."]}}